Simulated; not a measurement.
{"material": "amorphous Zn₀.₇Sc₀.₃O₀.₇N₀.₃ on 4H-SiC", "family": "amorphous insulators on GaN and silicon carbide", "design": {"channel": "4H-SiC", "host": "Zn", "guest": "Sc", "share": 0.3, "nitrogen": 0.3}, "what": "one cell of amorphous Zn₀.₇Sc₀.₃O₀.₇N₀.₃", "formula": "Sc20Zn47N20O47", "method": "Quenched from the melt with the learned potential PET-MAD, which also gave the vibrations, and relaxed with its cell in r²SCAN (our DFT code). The gap with vibrations is from one snapshot, so its difference from the gap at rest is noisy. A gap is at Γ. It passes over one filled level for every 20 anions, and up to as many empty ones that are spread over fewer than ten atoms. The optical permittivity is from r²SCAN in VASP.", "check_against_measurements": {"summary": "Barriers for holes were compared with 18 photoemission values from three groups, mostly of simple oxides on GaN. A change of insulator within one group's values was 0.63 eV off, against 1.03 eV for predicting no change, but among the metal oxides alone it was hardly better than predicting no change. Barriers for electrons failed the same check (1.6 eV off, no better than no change), and oxynitrides, the interface's own dipole and the other properties are unchecked.", "properties": {"barrier for holes": {"bar": "missed, with an error in a change of 0.63 eV, where 0.5 was allowed and predicting no change gives 1.03", "least_change_taken_as_resolved": "0.65 eV"}}, "failed": {"barrier for electrons": "an error in a change of 1.63 eV, against a bar of 0.50 and 1.60 for predicting no change"}}, "known_limit": "Against 12 measured cases on GaN and SiC, ten of this method's conduction edges were within about 0.8 eV, as often high as low. MgO's was about 3 eV too low, and that of an oxide of Al and Ti 1.5 eV too high. So a change in the barrier for electrons between insulators was no better than predicting none.", "caveats": ["By our own rule, a cell is partly crystallised if its cations' strongest Bragg peak is over half a perfect crystal's. Glassy ones have 0.15 to 0.4 of it, and some lie between.", "The hybrid's gaps of these glasses can miss those of real films by about 2 eV either way. Silica's is 9.9 eV against a measured 8.9 (Afanas'ev and Stesmans, 2000), and MgO's barriers on GaN are 2.3 eV for holes and 0.1 for electrons, against a measured 1.2 and 2.8 (Supardan and colleagues, 2019)."], "quench_ps": 15.3, "partly_crystallised": false, "density_g_cm3": 4.837, "optical_permittivity_zz": 4.987, "gap_ev": {"r2scan": 1.566, "hse06": 2.473, "dielectric_dependent_pbe0": 2.802, "dielectric_dependent_pbe0_with_vibrations": 2.68}, "cations": {"Sc": {"anions_around": 5.55, "median_bond_angstrom": 2.126}, "Zn": {"anions_around": 3.553, "median_bond_angstrom": 1.974}}, "largest_force_left_ev_angstrom": 0.044, "structure_from_learned_potential": {"lattice_angstrom": [[11.999, 0.0, 0.0], [0.0, 11.999, 0.0], [0.0, 0.0, 11.999]], "sites_fractional": [["Zn", 0.5708, 0.1922, 0.9643], ["O", 0.3046, 0.9909, 0.7985], ["Zn", 0.4775, 0.5864, 0.4824], ["Zn", 0.3038, 0.8971, 0.9338], ["Sc", 0.3198, 0.226, 0.6017], ["Zn", 0.7976, 0.6318, 0.2189], ["O", 0.9479, 0.5427, 0.0057], ["N", 0.4416, 0.302, 0.9492], ["O", 0.3442, 0.3923, 0.6869], ["N", 0.7044, 0.7855, 0.5457], ["Zn", 0.5287, 0.2414, 0.1968], ["O", 0.2249, 0.4398, 0.9808], ["Zn", 0.6868, 0.3791, 0.1418], ["Sc", 0.2681, 0.9557, 0.4226], ["Sc", 0.7236, 0.8471, 0.1369], ["O", 0.5175, 0.172, 0.347], ["Zn", 0.5031, 0.519, 0.2277], ["Zn", 0.1282, 0.3394, 0.7197], ["Zn", 0.2993, 0.7163, 0.6394], ["O", 0.7246, 0.755, 0.2881], ["Zn", 0.0811, 0.643, 0.7146], ["Zn", 0.7137, 0.3432, 0.8821], ["O", 0.311, 0.0513, 0.2674], ["O", 0.1455, 0.6626, 0.0168], ["Zn", 0.7211, 0.9515, 0.6195], ["Zn", 0.1002, 0.2351, 0.2059], ["N", 0.3587, 0.0794, 0.5046], ["Zn", 0.4634, 0.6991, 0.8224], ["Zn", 0.5011, 0.7897, 0.3145], ["N", 0.7746, 0.4191, 0.7216], ["Sc", 0.7454, 0.9022, 0.3803], ["O", 0.9749, 0.3054, 0.9771], ["O", 0.3811, 0.3037, 0.2192], ["N", 0.196, 0.744, 0.7667], ["N", 0.7942, 0.2463, 0.1367], ["Zn", 0.7876, 0.5843, 0.9669], ["O", 0.5559, 0.986, 0.6299], ["Zn", 0.9355, 0.9811, 0.7338], ["O", 0.5416, 0.6339, 0.3457], ["O", 0.3842, 0.3249, 0.4719], ["N", 0.7005, 0.1903, 0.8324], ["Zn", 0.4855, 0.4685, 0.6889], ["O", 0.6018, 0.2125, 0.5595], ["O", 0.9664, 0.6203, 0.2345], ["N", 0.9761, 0.7213, 0.616], ["O", 0.5415, 0.8451, 0.1479], ["O", 0.9996, 0.3676, 0.2253], ["O", 0.8078, 0.5571, 0.4587], ["Zn", 0.8774, 0.2078, 0.2613], ["Sc", 0.8665, 0.4364, 0.3605], ["Zn", 0.5218, 0.4737, 0.9631], ["N", 0.3248, 0.6089, 0.5182], ["N", 0.212, 0.2276, 0.8244], ["Zn", 0.6812, 0.5491, 0.7807], ["Sc", 0.2258, 0.0507, 0.1134], ["Zn", 0.3222, 0.3648, 0.8452], ["Zn", 0.9197, 0.4645, 0.7477], ["Sc", 0.2562, 0.678, 0.37], ["Sc", 0.5664, 0.3203, 0.4396], ["Zn", 0.1461, 0.0675, 0.8286], ["O", 0.0245, 0.4727, 0.4276], ["Zn", 0.9927, 0.758, 0.3105], ["N", 0.0695, 0.4861, 0.7647], ["Zn", 0.1596, 0.8833, 0.6959], ["O", 0.5837, 0.3861, 0.269], ["N", 0.1557, 0.9594, 0.9731], ["O", 0.5213, 0.0567, 0.8729], ["Sc", 0.0431, 0.1206, 0.5489], ["Sc", 0.3887, 0.9741, 0.6545], ["O", 0.2746, 0.8731, 0.5692], ["O", 0.7875, 0.6636, 0.8176], ["O", 0.212, 0.2156, 0.079], ["Sc", 0.3356, 0.2071, 0.3495], ["Sc", 0.9984, 0.9557, 0.0394], ["O", 0.9102, 0.8669, 0.4031], ["Sc", 0.5469, 0.0672, 0.4754], ["Zn", 0.7214, 0.0935, 0.1629], ["N", 0.5248, 0.5546, 0.8143], ["O", 0.7598, 0.3304, 0.4374], ["O", 0.4204, 0.1604, 0.7134], ["O", 0.5694, 0.4663, 0.5445], ["O", 0.5587, 0.9378, 0.3551], ["O", 0.3405, 0.8168, 0.3346], ["Zn", 0.8743, 0.1837, 0.0102], ["Zn", 0.0957, 0.5258, 0.9213], ["O", 0.9041, 0.0514, 0.9387], ["Zn", 0.2693, 0.5828, 0.0864], ["O", 0.1793, 0.2581, 0.3396], ["Zn", 0.9878, 0.6094, 0.5046], ["Sc", 0.9754, 0.9911, 0.3001], ["N", 0.144, 0.2576, 0.5825], ["Zn", 0.0842, 0.5069, 0.2697], ["Zn", 0.4706, 0.7147, 0.0756], ["Zn", 0.0313, 0.8432, 0.5177], ["Zn", 0.7973, 0.179, 0.4879], ["Zn", 0.8011, 0.2489, 0.7148], ["O", 0.797, 0.4758, 0.2158], ["O", 0.4389, 0.804, 0.9412], ["Sc", 0.3289, 0.3408, 0.0731], ["Sc", 0.9051, 0.4043, 0.0898], ["O", 0.3781, 0.9996, 0.0576], ["Sc", 0.3682, 0.1383, 0.865], ["Zn", 0.1272, 0.7902, 0.9048], ["Sc", 0.5333, 0.9479, 0.9892], ["O", 0.9657, 0.8103, 0.9487], ["O", 0.1064, 0.7199, 0.4169], ["N", 0.0758, 0.0175, 0.6879], ["Zn", 0.751, 0.0337, 0.8658], ["Zn", 0.8245, 0.7511, 0.6605], ["Zn", 0.5828, 0.1458, 0.716], ["O", 0.2274, 0.5675, 0.2465], ["Zn", 0.5686, 0.7941, 0.6138], ["O", 0.8021, 0.7102, 0.0736], ["O", 0.4413, 0.7932, 0.6933], ["O", 0.0123, 0.8486, 0.1766], ["O", 0.7257, 0.0356, 0.481], ["N", 0.5717, 0.1069, 0.1113], ["Zn", 0.1108, 0.3419, 0.455], ["O", 0.9387, 0.1449, 0.3859], ["O", 0.0544, 0.0758, 0.1694], ["N", 0.798, 0.9168, 0.7533], ["Sc", 0.9884, 0.6979, 0.0781], ["O", 0.8939, 0.1711, 0.6191], ["O", 0.6988, 0.9073, 0.9777], ["Sc", 0.471, 0.0076, 0.2182], ["Zn", 0.1229, 0.2739, 0.947], ["Zn", 0.7373, 0.4492, 0.5657], ["O", 0.0987, 0.9838, 0.4367], ["N", 0.6939, 0.4515, 0.993], ["Zn", 0.812, 0.8129, 0.885], ["Zn", 0.3089, 0.4543, 0.5381], ["N", 0.436, 0.5609, 0.0877], ["N", 0.8043, 0.9743, 0.2257], ["Zn", 0.6959, 0.6708, 0.4308]]}, "structure_after_r2scan": {"lattice_angstrom": [[12.092, 0.121, 0.036], [0.121, 11.625, -0.306], [0.036, -0.306, 12.23]], "sites_fractional": [["Zn", 0.5535, 0.1929, 0.9984], ["O", 0.3064, 0.9842, 0.7965], ["Zn", 0.4509, 0.561, 0.4845], ["Zn", 0.3008, 0.8927, 0.9254], ["Sc", 0.3654, 0.2325, 0.5998], ["Zn", 0.8071, 0.6238, 0.2303], ["O", 0.9505, 0.5456, 0.0063], ["N", 0.4464, 0.3077, 0.9567], ["O", 0.3566, 0.394, 0.7011], ["N", 0.7091, 0.7758, 0.5473], ["Zn", 0.5287, 0.2371, 0.2074], ["O", 0.2259, 0.4431, 0.9854], ["Zn", 0.6876, 0.3749, 0.1345], ["Sc", 0.2573, 0.9452, 0.4243], ["Sc", 0.7154, 0.842, 0.1449], ["O", 0.5169, 0.1605, 0.3504], ["Zn", 0.5, 0.514, 0.2324], ["Zn", 0.1423, 0.3355, 0.7343], ["Zn", 0.2929, 0.7123, 0.6392], ["O", 0.7132, 0.7461, 0.2936], ["Zn", 0.0798, 0.6362, 0.7093], ["Zn", 0.7092, 0.3466, 0.8665], ["O", 0.3165, 0.0447, 0.2586], ["O", 0.1445, 0.6715, 0.0204], ["Zn", 0.726, 0.9474, 0.6197], ["Zn", 0.1204, 0.2516, 0.2086], ["N", 0.3621, 0.0741, 0.5035], ["Zn", 0.4652, 0.7029, 0.8201], ["Zn", 0.5082, 0.7785, 0.3253], ["N", 0.7781, 0.4213, 0.7173], ["Sc", 0.7522, 0.8976, 0.3843], ["O", 0.9676, 0.3013, 0.9477], ["O", 0.3803, 0.3009, 0.2234], ["N", 0.1879, 0.7463, 0.7633], ["N", 0.7869, 0.235, 0.0962], ["Zn", 0.7873, 0.5895, 0.9694], ["O", 0.5579, 0.9756, 0.6284], ["Zn", 0.9338, 0.9913, 0.7629], ["O", 0.5317, 0.6188, 0.3616], ["O", 0.3914, 0.3353, 0.4662], ["N", 0.7268, 0.1897, 0.8047], ["Zn", 0.4914, 0.4726, 0.6917], ["O", 0.5566, 0.2203, 0.5713], ["O", 0.9701, 0.6354, 0.2411], ["N", 0.9689, 0.6976, 0.6101], ["O", 0.5322, 0.846, 0.1525], ["O", 0.0043, 0.3641, 0.1903], ["O", 0.7962, 0.5329, 0.446], ["Zn", 0.9124, 0.1975, 0.1819], ["Sc", 0.8558, 0.3851, 0.3498], ["Zn", 0.5265, 0.4742, 0.9656], ["N", 0.3003, 0.5922, 0.5209], ["N", 0.2189, 0.2284, 0.8371], ["Zn", 0.684, 0.5567, 0.7806], ["Sc", 0.2347, 0.0578, 0.1076], ["Zn", 0.327, 0.3667, 0.854], ["Zn", 0.9209, 0.4667, 0.7543], ["Sc", 0.2569, 0.6739, 0.3751], ["Sc", 0.5631, 0.3205, 0.4412], ["Zn", 0.1494, 0.0708, 0.8381], ["O", 0.0034, 0.456, 0.4108], ["Zn", 0.0175, 0.7764, 0.3073], ["N", 0.0704, 0.485, 0.7716], ["Zn", 0.1545, 0.8883, 0.6958], ["O", 0.5898, 0.3814, 0.2663], ["N", 0.1561, 0.9613, 0.9742], ["O", 0.5499, 0.0604, 0.8829], ["Sc", 0.0765, 0.1302, 0.5673], ["Sc", 0.3889, 0.9698, 0.6536], ["O", 0.2686, 0.8761, 0.5734], ["O", 0.7965, 0.6627, 0.8248], ["O", 0.2165, 0.2269, 0.0811], ["Sc", 0.3329, 0.2094, 0.3542], ["Sc", 0.0, 0.9651, 0.0392], ["O", 0.9203, 0.8824, 0.4079], ["Sc", 0.5469, 0.0626, 0.4857], ["Zn", 0.7278, 0.092, 0.1582], ["N", 0.5316, 0.5552, 0.823], ["O", 0.737, 0.315, 0.447], ["O", 0.4264, 0.147, 0.7239], ["O", 0.5683, 0.4722, 0.5502], ["O", 0.5688, 0.9285, 0.3664], ["O", 0.3506, 0.8077, 0.3427], ["Zn", 0.8454, 0.1886, 0.9469], ["Zn", 0.0981, 0.532, 0.9231], ["O", 0.9103, 0.041, 0.9251], ["Zn", 0.2602, 0.59, 0.0948], ["O", 0.1801, 0.2658, 0.3459], ["Zn", 0.9391, 0.5837, 0.5016], ["Sc", 0.9753, 0.0124, 0.3044], ["N", 0.1797, 0.2866, 0.5834], ["Zn", 0.0695, 0.5032, 0.2651], ["Zn", 0.4605, 0.7114, 0.079], ["Zn", 0.0149, 0.8182, 0.5208], ["Zn", 0.8177, 0.1685, 0.465], ["Zn", 0.8229, 0.2465, 0.6932], ["O", 0.8053, 0.4611, 0.2156], ["O", 0.4344, 0.8015, 0.9488], ["Sc", 0.3372, 0.3576, 0.083], ["Sc", 0.8991, 0.4011, 0.0673], ["O", 0.3729, 0.0332, 0.0185], ["Sc", 0.369, 0.1323, 0.8725], ["Zn", 0.1227, 0.7903, 0.9048], ["Sc", 0.5305, 0.9499, 0.001], ["O", 0.9634, 0.8093, 0.9566], ["O", 0.1347, 0.7833, 0.411], ["N", 0.0699, 0.028, 0.7007], ["Zn", 0.7132, 0.0212, 0.852], ["Zn", 0.8227, 0.7475, 0.6682], ["Zn", 0.5868, 0.1576, 0.7216], ["O", 0.213, 0.5668, 0.2482], ["Zn", 0.5721, 0.7892, 0.6144], ["O", 0.8059, 0.707, 0.088], ["O", 0.4404, 0.7838, 0.6883], ["O", 0.0177, 0.8666, 0.179], ["O", 0.7282, 0.0401, 0.4916], ["N", 0.5693, 0.0931, 0.1243], ["Zn", 0.1027, 0.3455, 0.4628], ["O", 0.9155, 0.192, 0.3401], ["O", 0.0466, 0.094, 0.1655], ["N", 0.7987, 0.9104, 0.7525], ["Sc", 0.986, 0.7045, 0.0843], ["O", 0.9248, 0.2019, 0.5831], ["O", 0.6943, 0.8983, 0.9868], ["Sc", 0.4826, 0.0057, 0.2457], ["Zn", 0.123, 0.2829, 0.9578], ["Zn", 0.7339, 0.4441, 0.567], ["O", 0.1009, 0.0295, 0.4277], ["N", 0.6986, 0.452, 0.9917], ["Zn", 0.8149, 0.8204, 0.8913], ["Zn", 0.267, 0.4403, 0.5654], ["N", 0.4278, 0.5536, 0.0979], ["N", 0.7988, 0.9712, 0.2351], ["Zn", 0.6846, 0.6553, 0.4328]]}, "run_times": ["r²SCAN and HSE06 on the channel's crystal in our DFT code (8 atoms): 8 s on 16 vCPUs (Intel Xeon).", "melt, quench and vibrations of the glass with PET-MAD, 6 runs (134 atoms): 1,525 to 3,620 s each on 4 vCPUs (AMD EPYC, Intel Xeon).", "r²SCAN relaxation of the glass in our DFT code, 6 runs (134 atoms): 184 to 1,358 s each on 16 vCPUs (Intel Xeon).", "levels of the glass in our DFT code, once with HSE06 and twice with dielectric-dependent PBE0, 6 runs (134 atoms): 688 to 2,129 s each on 16 vCPUs (Intel Xeon).", "melt and quench of the insulator on the channel with PET-MAD, 10 runs (304 atoms): 713 to 1,803 s each on 16 vCPUs (AMD EPYC, Intel Xeon).", "r²SCAN relaxation of the stack in our DFT code, 10 runs (400 atoms): 413 to 1,052 s each on 16 vCPUs (AMD EPYC, Intel Xeon)."]}